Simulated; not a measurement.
{"formula": "WMo3Se4S4", "space_group": "P3m1", "property": "band gap under pressure", "method": {"name": "r²SCAN+rVV10, from cells of slightly less and more volume with the shape and atoms relaxed, at 0 K", "program": "dft", "known_error": "In our tests of r²SCAN on nine mostly stiff crystals without moments, the gap's dE/d ln V was on average 1.0 eV from the measured one and its dE/dP 7 meV per GPa, though a soft crystal's error per GPa can be many times that."}, "notes": ["Its molecules, chains or layers are only weakly bound to one another, so the modulus, and any slope per GPa, is rough.", "The slopes leave out spin–orbit coupling, which can change them.", "The remaining notes are on the crystal's structure and ground state.", "With spin–orbit coupling a gap in r²SCAN+rVV10 is usually too narrow, so it needn't be nearer the real one than the gap without."], "caution": "Some of these results are doubtful; see the notes after them.", "values": {"gap_slope_with_pressure_meV_per_GPa": -22.3, "gap_slope_with_log_volume_eV": 0.89, "least_direct_gap_slope_with_log_volume_eV": -1.84, "hydrostatic_bulk_modulus_GPa": 39.9}, "structure": {"cell": {"a": 3.236, "c": 25.564}, "sites": [["W", "1a", 0, 0, 0], ["Mo", "1a", 0, 0, 0.4912], ["Mo", "1b", "1/3", "2/3", 0.25], ["Mo", "1b", "1/3", "2/3", 0.7409], ["Se", "1a", 0, 0, 0.6751], ["Se", "1a", 0, 0, 0.8067], ["Se", "1b", "1/3", "2/3", 0.0661], ["Se", "1b", "1/3", "2/3", 0.9339], ["S", "1a", 0, 0, 0.1899], ["S", "1a", 0, 0, 0.3101], ["S", "1b", "1/3", "2/3", 0.4311], ["S", "1b", "1/3", "2/3", 0.5513]], "relaxed_in": "r²SCAN+rVV10", "starting_structure": "a calculated one from the Alexandria database"}, "ground_state": {"method": "r²SCAN+rVV10", "program": "dft", "energy_above_hull_meV_per_atom": 29, "band_gap_eV": 0.61, "band_gap_with_spin_orbit_eV": 0.44, "magnetic_order": "none"}, "notes_on_the_results": {"notes": ["With 2% less and more volume (steps of 0.02 in ln V), and the shape and atoms relaxed, the pressure changes by +0.91 and −0.69 GPa, which is a bulk modulus of 39.9 GPa. Each 1% of volume changes a by 0.11% and c by 0.78%.", "The r²SCAN+rVV10 gap changes by −22 meV when squeezed and by +14 meV when stretched, so dE/d ln V is 0.89 eV and dE/dP is −22.3 meV per GPa. The two sides differ, so that slope is rough.", "The least direct gap changes by +37 meV when squeezed and by −37 meV when stretched, so its dE/d ln V is −1.84 eV and its dE/dP is 46.2 meV per GPa.", "A slope of under 1 eV in the volume is within the method's error, so even its sign is unsure.", "The remaining notes are on the crystal's structure and ground state.", "Another structure of this formula, one from the Materials Project in space group P3m1 too but with its atoms arranged differently, lies 15 meV per atom below the crystal.", "At its size, the gap in r²SCAN+rVV10 is typically 20 to 40% too narrow, by our tests, and can be under half the real one."]}, "run_times": {"this_property": ["r²SCAN+rVV10 relaxation in a fixed cell, 5 runs (12 atoms, 225 k-points): from 11 s (1 step) to 21 s (4 steps) on 16 vCPUs (AMD EPYC), summing to 82 s.", "r²SCAN+rVV10 single point with band energies, 3 runs (12 atoms, 144 k-points, bands at 27 k-points): 23 to 24 s each on 4 vCPUs (AMD EPYC), summing to 70 s.", "Together these used 27 vCPU-minutes."]}}